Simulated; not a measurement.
{"formula": "SrPdZn", "space_group": "P-6m2", "property": "electric field gradients and quadrupole couplings", "method": {"name": "r²SCAN", "program": "our DFT code", "known_error": "In our tests on 74 crystals, 83 quadrupole couplings of various elements lay typically 10% from the measured ones, and within 25% four times in five, though small ones can be far off."}, "notes": ["The gradients are for atoms at rest. Vzz is the tensor's principal value of largest size. A coupling is the size of eQVzz/h, for the isotope's tabulated quadrupole moment Q (Stone, IAEA, INDC(NDS)-0833, 2021).", "The gradient at Pd is what is left of large parts that cancel. In our repeats of gradients over 0.3 × 10²¹ V/m² that passed our other checks, our DFT code's and VASP's sizes differed by over a quarter at 3 of 36 sites of Pd and 12 of 55 of Pt."], "caution": "Some of these results are doubtful; see the notes after them.", "values": {"sites": {"Sr": {"Vzz_1e21_V_per_m2": -3.19, "asymmetry": 0.0, "isotope": "87Sr", "quadrupole_coupling_size_MHz": 23.5, "highest_NQR_line_MHz": 3.92}, "Pd": {"Vzz_1e21_V_per_m2": 4.41, "asymmetry": 0.0, "isotope": "105Pd", "quadrupole_coupling_size_MHz": 70.5, "highest_NQR_line_MHz": 21.1}, "Zn": {"Vzz_1e21_V_per_m2": 7.45, "asymmetry": 0.0, "Vzz_axis": "along c", "isotope": "67Zn", "quadrupole_coupling_size_MHz": 22.0, "highest_NQR_line_MHz": 6.59}}}, "structure": {"cell": {"a": 4.378, "c": 4.338}, "sites": [["Sr", "1a", 0, 0, 0], ["Pd", "1d", "1/3", "2/3", 0.5], ["Zn", "1f", "2/3", "1/3", 0.5]], "relaxed_in": "r²SCAN", "starting_structure": "a calculated one from the Alexandria database"}, "ground_state": {"method": "r²SCAN", "program": "our DFT code", "energy_above_hull_meV_per_atom": 7, "magnetic_order": "none"}, "notes_on_the_results": {"notes": ["At Sr and Pd, a coarser mesh of k-points may change the gradient by up to a quarter, or by 0.04 × 10²¹ V/m² where it is small.", "The remaining notes are on the crystal's structure and ground state.", "The crystal lies 7 meV per atom above another structure of this formula, one from Alexandria in space group P6_3/mmc."]}, "run_times": {"this_property": ["Our DFT code, r²SCAN single point with electric field gradients (3 atoms, 26×26×26 k-mesh): 16 s on 16 vCPUs (AMD EPYC).", "Our DFT code, r²SCAN single point with electric field gradients (3 atoms, 19×19×19 k-mesh): 34 s on 4 vCPUs (Intel Xeon).", "Together these used 6.5 vCPU-minutes."]}}